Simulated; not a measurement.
{"formula": "Mg4Ag5", "space_group": "P6_3/mcm", "property": "orbital make-up of the electronic states", "method": {"name": "r²SCAN, with Löwdin's projections of the states", "program": "our DFT code", "known_error": "In our tests on 61 crystals, our DFT code and VASP agreed within 0.05 eV on a centre and 1 point on a share nine times in ten, but another choice of orbitals often changes a share by 10 to 60% of itself, and typically moves a centre by 0.1 eV, or by 0.3 for an early metal's d and 0.7 for a metal's p."}, "notes": ["Our DFT code projects the states on free atoms' orbitals, made orthogonal by Löwdin's method, and our own script averages over energy, so counts and shares are approximate.", "A shell's centre is the mean energy of the middle 80% of its filled states, over all its element's atoms, and its marks are the means around their 10% and 90% points. Its count includes its share of the bonds, so a formally empty shell has one too.", "Energies are from the Fermi level, and states are counted down to −12 eV. A shell may have gaps between its marks, so its centre is a mean and needn't be a level. Weight in a distant band can pull a mark far out, and the centre too.", "Densities of states are of both spins, and are converged to about 5%, except beside narrow peaks and in dips. Those at the Fermi level are averaged over about 0.1 eV, so beside a steep edge they take in its tail."], "caution": "Some of these results are doubtful; see the notes after them.", "structure": {"cell": {"a": 8.135, "c": 5.702}, "sites": [["Mg", "2b", 0, 0, 0], ["Mg", "6g", 0.3573, 0, 0.25], ["Ag", "4d", "1/3", "2/3", 0], ["Ag", "6g", 0.6875, 0, 0.25]], "relaxed_in": "r²SCAN", "starting_structure": "a calculated one from the Alexandria database"}, "values": {"filled_shells": {"Ag 4d": {"electrons_per_atom": 9.9, "centre_eV": -5.19, "lower_mark_eV": -6.0, "upper_mark_eV": -4.2}}, "states_at_the_fermi_level_per_eV_per_atom": 0.27, "mean_states_per_eV_per_atom_in_ranges_from_the_fermi_level": {"−1.5 to 0 eV": 0.31, "−0.3 to 0 eV": 0.32, "0 to 0.3 eV": 0.26, "0 to 1.5 eV": 0.23}, "shares_at_the_fermi_level_percent": {"Ag 4d": 5, "the rest": 95}, "states_at_the_fermi_level_per_eV_per_atom_of_its_element": {"Ag 4d": 0.024}}, "ground_state": {"method": "r²SCAN", "program": "our DFT code", "energy_above_hull_meV_per_atom": 60, "magnetic_order": "none"}, "notes_on_the_results": {"notes": ["Within 1.5 eV of the Fermi level the density of states, per eV and atom and averaged over about 0.1 eV, is highest (0.34) at −0.75 eV. Within 1.5 eV of the Fermi level it is lowest (0.18) at +0.95 eV.", "The rest of the states lies in shells that aren't named, such as most elements' outer s, or in no orbital, as between the atoms. At the Fermi level it is so large that the named shells are a poor description. Most metals' empty p shells aren't projected on, so their neighbours' counts and shares take in part of that weight."]}, "run_times": {"this_property": ["Our DFT code, r²SCAN single point with density of states (18 atoms, 150 k-points, 1,200-point k-mesh for the density of states): 29 s on 16 vCPUs (Intel Xeon)."]}}